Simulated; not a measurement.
{"formula": "RbAg2ZnF8", "space_group": "P-1", "property": "magnetic ground state among collinear orders", "method": {"name": "r²SCAN", "program": "dft", "known_error": "On oxides and halides that come out as metals without a U in our tests, it told rightly whether a magnet has a net moment or is an antiferromagnet in 25 of 44, and gave moments to 32 of 38 that have no magnetic order. Its competing phases and elements may have used any of our builds. Put on one zero, their energies agreed within 0.13 meV per atom in nine of ten, but about one magnetic run in fifty ended in another state."}, "notes": ["The moments are spins alone, and a site's is that within a sphere whose radius is about 0.4 of its atom's shortest bond.", "A label such as F1 counts that element's sites, in the structure's order.", "The polarisation is averaged over about 0.1 eV.", "Without a U, r²SCAN can turn an insulating oxide or halide with moments into a metal.", "r²SCAN can give a metal moments that are too large, or that the real one lacks, and can choose the wrong order."], "caution": "Some of these results are doubtful; see the notes after them.", "values": {"magnetic_order": "ferromagnetic", "kind_of_order_is_decided_in_this_method": false, "net_moment_μB_per_formula_unit": 1.0, "magnetisation_T": 0.061, "site_moments_μB": {"Ag": 0.28, "F1": 0.04, "F2": 0.05, "F3": 0.03, "F4": 0.08}, "spin_polarisation_at_fermi_level_percent": 100, "whole_band_gap_of_the_insulating_spin_eV": 1.6, "list_of_orders": [{"order": "parallel spins", "energy_meV_per_magnetic_atom": 0}, {"order": "spins opposed in none of the Ag–Ag pairs at 3.35 Å, none at 4.75 Å, all at 4.83 Å and none at 4.95 Å", "energy_meV_per_magnetic_atom": 0.5}, {"order": "spins opposed in all of the Ag–Ag pairs at 3.35 Å, all at 4.75 Å, none at 4.83 Å and none at 4.95 Å", "energy_meV_per_magnetic_atom": 1.3}, {"order": "spins opposed in none of the Ag–Ag pairs at 3.35 Å, none at 4.75 Å, all at 4.83 Å and all at 4.95 Å", "energy_meV_per_magnetic_atom": 1.7}]}, "structure": {"cell": {"a": 4.753, "b": 4.948, "c": 8.142, "alpha": 85.24, "beta": 91.57, "gamma": 85.53}, "sites": [["Rb", "1a", 0, 0, 0], ["Ag", "2i", 0.4623, 0.4853, 0.2956], ["Zn", "1b", 0, 0, 0.5], ["F", "2i", 0.1391, 0.7642, 0.3246], ["F", "2i", 0.1913, 0.7795, 0.7013], ["F", "2i", 0.3173, 0.2435, 0.4813], ["F", "2i", 0.432, 0.2887, 0.8987]], "relaxed_in": "r²SCAN", "starting_structure": "a calculated one from the Alexandria database"}, "ground_state": {"method": "r²SCAN", "program": "dft", "energy_above_hull_meV_per_atom": 75}, "notes_on_the_results": {"notes": ["By their coarse meshes of k-points, the list's energies can be several meV off.", "The magnetic order is undecided, since the lowest states are too close to rank with confidence. One of them has opposed spins and no net moment, and the values are for another.", "This is the lowest state found from 18 collinear starts. The list's distances and energies, per Ag, are from rougher runs with fewer k-points, on the structure relaxed from parallel spins. With the full k-points, and relaxed only where that promised a gain, the best other state lies 0.3 meV per Ag higher. The list leaves out further states, from +1.8 up.", "The ground state's Fermi level lies about 0.4 eV above a gap of about 0.9 eV, with 1 electron between them for every 12 atoms. It is a half-metal, with its gap in the minority spin."]}}